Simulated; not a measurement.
{"formula": "CeCuTeS", "space_group": "P2_1/c", "property": "Bader charges", "method": {"name": "r²SCAN, with Bader's analysis of the density", "program": "our DFT code", "known_error": "In our tests on over 100 crystals, our DFT code's and VASP's mean charges of an element differed by 0.01 e in the median, and by about 0.3 e at most, in perchlorates, where our DFT code's match a calculation with all the electrons."}, "notes": ["A Bader charge is not an oxidation state: in a salt it's usually smaller, and in an alloy it also counts how the atoms share the space.", "Our own script averages the atoms' charges, and gives any maximum of the density on a bond between two like atoms of a non-metal or metalloid to those atoms.", "The values leave out spin–orbit coupling.", "The remaining notes are on the crystal's structure and ground state.", "r²SCAN leaves the 4f electron of trivalent Ce at the Fermi level, which can make an insulator a metal. A partly filled 4f shell has several states in r²SCAN, and a calculation can end in one that is up to 0.1 eV per atom above the lowest.", "Beside the open 4f shell of trivalent Ce, Eu or Yb, the gap in r²SCAN usually opens at the 4f levels, and was 4 to 8 times too narrow in our tests on five oxides.", "r²SCAN can choose the wrong magnetic order, or give one to a crystal that really has none."], "values": {"mean_charges_e": {"Ce": 1.78, "Cu": 0.25, "Te": -0.83, "S": -1.21}, "mean_basin_volumes_Å3": {"Ce": 20.6, "Cu": 14.4, "Te": 33.3, "S": 24.7}}, "structure": {"cell": {"a": 6.443, "b": 7.729, "c": 7.486, "beta": 94.71}, "sites": [["Ce", "4e", 0.14, 0.0249, 0.2774], ["Cu", "4e", 0.4292, 0.6533, 0.4567], ["Te", "4e", 0.3793, 0.11, 0.7216], ["S", "4e", 0.0926, 0.727, 0.4997]], "relaxed_in": "r²SCAN", "starting_structure": "a guess, made by putting other elements into another crystal's structure, and relaxing or resizing it with learned potentials"}, "ground_state": {"method": "r²SCAN", "program": "our DFT code", "energy_above_hull_meV_per_atom": 0, "magnetic_order": "ferromagnetic"}, "run_times": {"this_property": ["Our DFT code, r²SCAN single point with Bader charges (16 atoms, 112 k-points, spin-polarised): 6.5 min on 16 vCPUs (Intel Xeon)."]}}